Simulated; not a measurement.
{"formula": "Ca3PdAs2", "space_group": "Pnma", "property": "spin–orbit splittings at the band edges", "method": {"name": "r²SCAN with spin–orbit coupling", "program": "dft", "known_error": "In our tests on 11 semiconductors with no atom heavier than tellurium, r²SCAN's split-off energies were typically 5% under the measured ones (in Carrier and Wei, arXiv:cond-mat/0403409), while its gaps are usually too narrow, and its spin splittings have had only one test against measurement (Sakano et al., arXiv:1205.3005)."}, "notes": ["The bands, and so the gap, were made self-consistent with spin–orbit coupling, with no atom moved.", "The crystal has an inversion, which with time reversal keeps every level twofold, so no band's spins are split.", "Coordinates of k are in the reciprocal axes of the conventional cell."], "caution": "The crystal's structure or ground state is in some doubt; see the notes after the results.", "structure": {"cell": {"a": 11.633, "b": 4.336, "c": 11.465}, "sites": [["Ca", "4c", 0.053, 0.25, 0.1243], ["Ca", "4c", 0.2175, 0.25, 0.8072], ["Ca", "4c", 0.3796, 0.25, 0.0531], ["Pd", "4c", 0.1282, 0.25, 0.3681], ["As", "4c", 0.311, 0.25, 0.4963], ["As", "4c", 0.4887, 0.25, 0.8104]], "relaxed_in": "r²SCAN", "starting_structure": "a calculated one from the Alexandria database"}, "values": {"r²SCAN_gap_without_the_coupling_eV": 0.4, "r²SCAN_gap_with_the_coupling_eV": 0.4, "valence_top_at": "near k = (0, 0, 0.33)", "conduction_bottom_at": "near k = (0.38, 0, 0)", "valence_spin_splitting_meV": 0, "valence_spin_splitting_coefficient_α_eV_Å": 0, "conduction_spin_splitting_meV": 0, "conduction_spin_splitting_coefficient_α_eV_Å": 0}, "ground_state": {"method": "r²SCAN", "program": "dft", "energy_above_hull_meV_per_atom": 0, "magnetic_order": "none"}, "notes_on_the_results": {"notes": ["Without the coupling, neither edge is a threefold level that lies clear of the other bands, so no split-off energy is given.", "The remaining notes are on the crystal's structure and ground state.", "In r²SCAN, a gap as narrow as this crystal's is often half the real one, or less."]}, "run_times": {"this_property": ["r²SCAN+SOC single point with band energies (24 atoms, 24 k-points, with a search for the band edges over many further k-points): 46 s on 16 vCPUs (Intel Xeon)."]}}